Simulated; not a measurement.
{"formula": "V3C", "space_group": "Pnma", "property": "orbital make-up of the electronic states", "method": {"name": "r²SCAN, with Löwdin's projections of the states", "program": "our DFT code", "known_error": "In our tests on 61 crystals, our DFT code and VASP agreed within 0.05 eV on a centre and 1 point on a share nine times in ten, but another choice of orbitals often changes a share by 10 to 60% of itself, and typically moves a centre by 0.1 eV, or by 0.3 for an early metal's d and 0.7 for a metal's p."}, "notes": ["Our DFT code projects the states on free atoms' orbitals, made orthogonal by Löwdin's method, and our own script averages over energy, so counts and shares are approximate.", "A shell's centre is the mean energy of the middle 80% of its filled states, over all its element's atoms, and its marks are the means around their 10% and 90% points. Its count includes its share of the bonds, so a formally empty shell has one too.", "Energies are from the Fermi level, and states are counted down to −17 eV. A shell may have gaps between its marks, so its centre is a mean and needn't be a level. Weight in a distant band can pull a mark far out, and the centre too.", "Densities of states are of both spins, and are converged to about 5%, except beside narrow peaks and in dips. Those at the Fermi level are averaged over about 0.1 eV, so beside a steep edge they take in its tail.", "The rest of the states lies in shells that aren't named, such as most elements' outer s, or in no orbital, as between the atoms. Most metals' empty p shells aren't projected on, so their neighbours' counts and shares take in part of that weight."], "values": {"filled_shells": {"V 3d": {"electrons_per_atom": 3.9, "centre_eV": -1.94, "lower_mark_eV": -4.8, "upper_mark_eV": -0.4}, "C 2p": {"electrons_per_atom": 3.5, "centre_eV": -4.39, "lower_mark_eV": -5.8, "upper_mark_eV": -2.4}}, "states_at_the_fermi_level_per_eV_per_atom": 0.8, "mean_states_per_eV_per_atom_in_ranges_from_the_fermi_level": {"−1.5 to 0 eV": 0.91, "−0.3 to 0 eV": 0.86, "0 to 0.3 eV": 0.65, "0 to 1.5 eV": 0.79}, "shares_at_the_fermi_level_percent": {"V 3d": 91, "C 2p": 2, "the rest": 6}, "states_at_the_fermi_level_per_eV_per_atom_of_its_element": {"V 3d": 0.98, "C 2p": 0.077}}, "structure": {"cell": {"a": 5.468, "b": 6.58, "c": 4.841}, "sites": [["V", "4c", 0.0313, 0.25, 0.1614], ["V", "8d", 0.1774, 0.0594, 0.6548], ["C", "4c", 0.3676, 0.25, 0.9486]], "relaxed_in": "r²SCAN", "starting_structure": "a guess, made by putting other elements into another crystal's structure, and relaxing or resizing it with learned potentials"}, "ground_state": {"method": "r²SCAN", "program": "our DFT code", "energy_above_hull_meV_per_atom": 54, "magnetic_order": "none"}, "notes_on_the_results": {"notes": ["Within 1.5 eV of the Fermi level the density of states, per eV and atom and averaged over about 0.1 eV, is highest (1.14) at −1.20 eV. It stays above half of that from −2.83 to +0.23 eV, which reaches beyond those 1.5 eV. Within 1.5 eV of the Fermi level it is lowest (0.46) at +0.35 eV.", "The remaining notes are on the crystal's structure and ground state.", "Another structure of this formula, one from Alexandria in space group Cmcm, lies 25 meV per atom below the crystal."]}, "run_times": {"this_property": ["Our DFT code, r²SCAN single point with density of states (16 atoms, 336 k-points, 1,680-point k-mesh for the density of states): 60 s on 16 vCPUs (Intel Xeon)."]}}